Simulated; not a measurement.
{"formula": "CrH", "space_group": "P6_3/mmc", "property": "the elastic constants, and the bulk, shear and Young's moduli", "method": {"name": "small strains, starting from the crystal as relaxed in optB86b-vdW", "program": "VASP 6.6.1", "run_in": "optB86b-vdW", "as_run": ["VASP strained the relaxed crystal, in optB86b-vdW."], "in_general": "The cell is strained slightly along each independent direction, its atoms are relaxed, and the elastic constants are read from the stresses, in the ground state's own method and magnetic order. The moduli are Hill's means for a dense polycrystal at 0 K. They say how a perfect crystal gives at first, and nothing of when it yields or breaks. Our DFT code, VASP or ABINIT gives the forces and stresses, and our own scripts fit the constants to them. Outside our DFT code they also relax the atoms, and they correct VASP's stress for its cutoff."}, "notes": ["VASP strained the relaxed crystal, in optB86b-vdW."], "values": {"bulk_modulus_in_GPa": 258, "shear_modulus_in_GPa": 162, "Young's_modulus_in_GPa": 402}, "structure": {"cell": {"a": 2.659, "c": 4.322}, "sites": [["Cr", "2c", "1/3", "2/3", 0.25], ["H", "2a", 0, 0, 0]], "relaxed_in": "optB86b-vdW", "starting_structure": "a calculated one from the Alexandria database"}, "notes_on_the_results": {"notes": ["Elastic constants in GPa (atoms relaxed under strains of about 2%, x along a and y in the plane of a and b): C₁₁ = 445, C₁₂ = 174, C₁₃ = 151, C₃₃ = 481, C₄₄ = 194.", "A polycrystal, by Hill's mean: bulk modulus 258 GPa, shear modulus 162 GPa, Young's modulus 402 GPa, Poisson's ratio 0.24."]}, "run_times": {"this_calculation": ["The learned potential PET-OMat, finite-difference Hessian to precondition DFT's relaxation, 4 runs (4 atoms): 1 to 7 s each on 4 vCPUs (Intel Xeon), summing to 16 s.", "VASP, optB86b-vdW relaxation in a fixed cell for the elastic constants, 4 runs (4 atoms, 13,328 k-points): from 51 s (1 step) to 9.1 min (3 steps) on 16 vCPUs, summing to 20 min.", "Together these used 5.3 vCPU-hours."]}}